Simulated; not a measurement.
{"formula": "AgGa6Al12", "space_group": "R-3", "property": "electric field gradients and quadrupole couplings", "method": {"name": "r²SCAN", "program": "dft", "known_error": "In our tests on 74 crystals, 83 quadrupole couplings of various elements lay typically 10% from the measured ones, and within 25% four times in five, though small ones can be far off."}, "notes": ["The gradients are for atoms at rest. Vzz is the tensor's principal value of largest size. A coupling is the size of eQVzz/h, for the isotope's tabulated quadrupole moment Q (Stone, IAEA, INDC(NDS)-0833, 2021). A site's number counts its element's sites in the structure's order."], "caution": "Some of these results are doubtful; see the notes after them.", "values": {"sites": {"Ag": {"Vzz_1e21_V_per_m2": -0.37, "asymmetry": 0.0}, "Ga": {"Vzz_1e21_V_per_m2": -4.27, "asymmetry": 0.81, "isotope": "69Ga", "quadrupole_coupling_size_MHz": 17.6, "highest_NQR_line_MHz": 9.73}, "Al1": {"Vzz_1e21_V_per_m2": 1.14, "asymmetry": 0.92, "Vzz_axis": "at 71° to its shortest bond (to Ga)", "isotope": "27Al", "quadrupole_coupling_size_MHz": 4.06, "highest_NQR_line_MHz": 1.09}, "Al2": {"Vzz_1e21_V_per_m2": 1.18, "asymmetry": 0.49, "Vzz_axis": "at 79° to its shortest bond (to Ga)", "isotope": "27Al", "quadrupole_coupling_size_MHz": 4.17, "highest_NQR_line_MHz": 1.2}}}, "structure": {"cell": {"a": 11.692, "c": 8.403}, "sites": [["Ag", "3a", 0, 0, 0], ["Ga", "18f", -0.0119, 0.2235, 0.4398], ["Al", "18f", 0.0209, 0.8702, 0.2628], ["Al", "18f", 0.0649, 0.5864, 0.6246]], "relaxed_in": "r²SCAN", "starting_structure": "a calculated one from the Alexandria database"}, "ground_state": {"method": "r²SCAN", "program": "dft", "energy_above_hull_meV_per_atom": 119, "magnetic_order": "none"}, "notes_on_the_results": {"notes": ["By Löwdin's projections, Al1's p orbital along the axis of Vzz holds 0.62 electrons, and the two across it 0.70 each on average; Al2's p orbital along the axis of Vzz holds 0.62 electrons, and the two across it 0.69 each on average. These counts move charge from anions to cations, so they compare only between sites with like neighbours, and to about 0.03 electron. In our tests an imbalance of under 0.2 electron followed the gradient poorly.", "At Ag and Ga, a coarser mesh of k-points may change the gradient by up to a quarter, or by 0.04 × 10²¹ V/m² where it is small.", "Where the asymmetry is near 1, Vzz's sign and axis say little."]}, "run_times": {"this_property": ["r²SCAN single point with electric field gradients, 2 runs (19 atoms): 9 s (7×7×7 k-mesh) and 14 s (9×9×9 k-mesh) on 16 vCPUs (AMD EPYC).", "r²SCAN single point (19 atoms, 7×7×7 k-mesh): 9 s on 16 vCPUs (AMD EPYC).", "Together these used 8.5 vCPU-minutes."]}}